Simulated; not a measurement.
{"formula": "CH3N4NaO2", "space_group": "P2_1/c", "property": "effective masses", "method": {"name": "r²SCAN+rVV10 without spin–orbit coupling or phonons, as the bare bands' conductivity masses, averaged over each edge's carriers at 300 K", "program": "The DFT code and BoltzTraP2 26.3.1"}, "notes": ["A carrier's mass is the harmonic mean over directions.", "The distance to the next band is the least at one k-point, among the states within 0.1 eV of the edge.", "Values are capped at 50 mₑ. A heavier mass is only rough, and the interpolation's noise can make it far too light.", "Coordinates of k are in the reciprocal axes of the conventional cell.", "The remaining notes are on the crystal's structure and ground state.", "The gap in r²SCAN+rVV10 is typically 20 to 30% too narrow, by our tests."], "caution": "Some of these results are doubtful; see the notes after them.", "structure": {"cell": {"a": 3.433, "b": 15.153, "c": 8.569, "beta": 107.64}, "sites": [["Na", "4e", 0.1402, 0.0735, 0.3713], ["C", "4e", 0.0534, 0.6364, 0.8155], ["O", "4e", 0.2093, 0.581, 0.9263], ["O", "4e", 0.4753, 0.0487, 0.1744], ["N", "4e", 0.0975, 0.2364, 0.3163], ["N", "4e", 0.1268, 0.7251, 0.8225], ["N", "4e", 0.2243, 0.1224, 0.8333], ["N", "4e", 0.3043, 0.2013, 0.9068], ["H", "4e", 0.3264, 0.7392, 0.4176], ["H", "4e", 0.3611, 0.0718, 0.0644], ["H", "4e", 0.5333, 0.5137, 0.6586]], "relaxed_in": "r²SCAN+rVV10", "starting_structure": "a measured one from the Crystallography Open Database"}, "values": {"electron_mass_mₑ": 7.8, "electron_masses_by_direction_mₑ": {"at 18° from [101]": 2.9, "at 24° from a": 40, "along b": "over 50"}, "electron_density_of_states_mass_mₑ": 12, "effective_density_of_conduction_states_at_300_K_per_cm3": 1e+21, "conduction_bottom_at": "Γ", "distance_to_the_next_conduction_band_eV": 0.0, "hole_mass_mₑ": 7.5, "hole_masses_by_direction_mₑ": {"at 2° from a": 3.0, "along b": 26, "at 2° from the normal to the ab plane": 42}, "hole_density_of_states_mass_mₑ": 10, "effective_density_of_valence_states_at_300_K_per_cm3": 8.2e+20, "valence_top_at": "near k = (0.02, 0, 0.27)", "distance_to_the_next_valence_band_eV": 0.0}, "ground_state": {"method": "r²SCAN+rVV10", "program": "dft", "energy_above_hull_meV_per_atom": 175, "magnetic_order": "none"}, "notes_on_the_results": {"notes": ["Electrons, whose edge lies at Γ: 2.91 mₑ at 18° from [101], 40.1 at 24° from a and 58 along b, with a harmonic mean of 7.78. Their density-of-states mass, with all bands and valleys, is 11.9 mₑ. At the edge's own wavevector, the next band lies 0.02 eV higher. Among the states within 0.1 eV of the edge, that vertical distance falls to zero.", "The valence band comes within 0.02 eV of its top at Γ too.", "The remaining notes are on the crystal's structure and ground state.", "Its volume ends 5% smaller than in the measured structure from which it began."], "on_the_method": {"known_error": "We have no test on bands as narrow as its electrons' and holes', whose masses depend strongly on the functional, and whose real carriers often hop as small polarons."}}, "run_times": {"this_property": ["r²SCAN+rVV10 single point with band energies, 6 runs (44 atoms, 20 k-points): from 7 s (bands at 1 k-point) to 40 s (bands at 320 k-points) on 16 vCPUs (AMD EPYC), summing to 2.4 min.", "BoltzTraP2, band interpolation and Boltzmann transport (44 atoms, 8 bands, 470 irreducible k-points): 4 s on 4 vCPUs (AMD EPYC).", "Together these used 39 vCPU-minutes."]}}